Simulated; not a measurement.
{"conductor": "Cu (fcc)", "space_group": "Fm-3m (225)", "shape": "a free-standing (100) film", "atoms_in_the_bare_cut's_repeat": "Cu", "nominal_thickness_nm_at_r²SCAN's_lattice": 0.18, "series": ["The (100) films of Cu (fcc)"], "about": "The ballistic conductance counts the channels that are open along the current, with the atoms at rest. It's the most that this perfect periodic structure could pass, with ideal contacts, and isn't a resistivity: a real line conducts far less once it's longer than a mean free path, and roughness can scatter its surface's states most.", "method": "Plane-wave PAW DFT in VASP, in r²SCAN, PBEsol and RPBE, at 450 eV, with the datasets Cu, about 15 Å of vacuum and no dipole correction. The structure is r²SCAN's, and in PBEsol and RPBE it's scaled evenly to that method's own bulk volume, without being relaxed again. The self-consistent run, which gives the work function, has a Gaussian smearing of 0.06 eV, and k-points that span 160 Å or more. In its fixed potential we took the bands and their slopes at 591 k-points in r²SCAN, on a mesh that is 4 times as fine near the Fermi level. Our own script then continued each level linearly across its cell of that mesh, found the chemical potential at 300 K, and averaged the number of open channels over the electrons' energies. The bulk's values are calculated likewise, along the same direction. The nominal thickness is that of a layer that holds the conductor's atoms at the bulk's mean volume for an atom. The excess energy is at 0 K, over as much of the bulk crystal as its atoms make. 1 fΩ m² is 10⁻¹⁵ Ω m², and one quantum is 77.5 µS.", "structure_found_by": "It's a flat cut through the crystal. It keeps r²SCAN's bulk lattice along its plane, in the shortest repeat. PBEsol relaxed all its atoms, both as cut and from a shaken start with no symmetry. The shaken one ended no lower, to within 3 meV, so r²SCAN then relaxed the other. Longer repeats and other packings weren't searched, so it needn't be the lowest form, and a real film might reconstruct or break up. r²SCAN's relaxation has 0.1 eV of smearing, and k-points that span 40 Å or more. With those it also tried a start with parallel moments. No moment of 0.1 μB stayed that lowers the cell by 3 meV, so the final runs start with no spin.", "tests": "Our sums gave free electrons' exact conductance within 1% in one, two and three dimensions, but they can miscount at a node or a small gap, usually upwards, unless the mesh there is very fine. Several metals' bulk conductances are within about 1% of those that a second code, our DFT code, gave by another method, and CoSi's and CuAl2's within 3%. A finer mesh moved most tested bulks' by at most about 1%. In seven films, of Cu, Ru, Mo, NiAl, MoP, CoSi and NbAs, a cutoff of 600 eV, 5 Å more vacuum, denser k-points or a finer mesh for the bands moved r²SCAN's conductance by at most 1.1%, its excess energy by 0.4% and its work function by 0.03 eV (0.7%). ", "lab_check": "The conductance hasn't been checked against measurements. The work functions missed our check, on 24 clean faces of ten elements, in films of 1.5 nm or more, against Derry, Kern and Worth's recommended values (as arXiv:1902.07811 quotes them). On average r²SCAN's were 0.28 eV (5.9%) off, PBEsol's 0.20 eV (4.2%) and RPBE's 0.41 eV (8.7%), mostly too low, where our mark was 5%. Their changes between faces were 38 to 43% off, against a mark of 35%, though about 89% had the right sign.", "results": {"r²SCAN": {"ballistic_conductance_along": {"[011]": {"in_quanta_of_2e2_over_h_per_nm_of_width": 3.22, "per_area_of_the_cross_section_per_fOhm_m2": 1.39, "the_bulk's_per_fOhm_m2": 1.17, "over_the_bulk's": 1.19, "quanta_with_the_chemical_potential_shifted_by_eV": {"-0.2": 3.14, "-0.1": 3.17, "+0.1": 3.26, "+0.2": 3.3}, "conductivity_over_the_bulk's_if_all_states_had_one_lifetime": 1.32}, "[001]": {"in_quanta_of_2e2_over_h_per_nm_of_width": 3.17, "per_area_of_the_cross_section_per_fOhm_m2": 1.37, "the_bulk's_per_fOhm_m2": 1.11, "over_the_bulk's": 1.24, "quanta_with_the_chemical_potential_shifted_by_eV": {"-0.2": 3.08, "-0.1": 3.12, "+0.1": 3.21, "+0.2": 3.26}, "conductivity_over_the_bulk's_if_all_states_had_one_lifetime": 1.32}}, "density_of_states_at_the_chemical_potential_per_eV_and_atom_of_the_conductor": 0.283, "the_bulk's_density_of_states": 0.282, "work_function_eV": 4.98, "excess_energy_eV_per_atom": 1.373, "excess_energy_per_nominal_surface_J_m2": 1.72}, "PBEsol": {"lengths_scaled_by": 0.9966, "ballistic_conductance_along": {"[011]": {"in_quanta_of_2e2_over_h_per_nm_of_width": 3.23, "per_area_of_the_cross_section_per_fOhm_m2": 1.4, "the_bulk's_per_fOhm_m2": 1.18, "over_the_bulk's": 1.19, "quanta_with_the_chemical_potential_shifted_by_eV": {"-0.2": 3.24, "-0.1": 3.19, "+0.1": 3.27, "+0.2": 3.31}, "conductivity_over_the_bulk's_if_all_states_had_one_lifetime": 1.32}, "[001]": {"in_quanta_of_2e2_over_h_per_nm_of_width": 3.19, "per_area_of_the_cross_section_per_fOhm_m2": 1.39, "the_bulk's_per_fOhm_m2": 1.12, "over_the_bulk's": 1.24, "quanta_with_the_chemical_potential_shifted_by_eV": {"-0.2": 3.18, "-0.1": 3.14, "+0.1": 3.23, "+0.2": 3.28}, "conductivity_over_the_bulk's_if_all_states_had_one_lifetime": 1.32}}, "density_of_states_at_the_chemical_potential_per_eV_and_atom_of_the_conductor": 0.296, "the_bulk's_density_of_states": 0.295, "work_function_eV": 5.09, "excess_energy_eV_per_atom": 1.424, "excess_energy_per_nominal_surface_J_m2": 1.8}, "RPBE": {"lengths_scaled_by": 1.0272, "ballistic_conductance_along": {"[011]": {"in_quanta_of_2e2_over_h_per_nm_of_width": 3.11, "per_area_of_the_cross_section_per_fOhm_m2": 1.31, "the_bulk's_per_fOhm_m2": 1.12, "over_the_bulk's": 1.17, "quanta_with_the_chemical_potential_shifted_by_eV": {"-0.2": 3.02, "-0.1": 3.06, "+0.1": 3.15, "+0.2": 3.2}, "conductivity_over_the_bulk's_if_all_states_had_one_lifetime": 1.32}, "[001]": {"in_quanta_of_2e2_over_h_per_nm_of_width": 3.1, "per_area_of_the_cross_section_per_fOhm_m2": 1.31, "the_bulk's_per_fOhm_m2": 1.05, "over_the_bulk's": 1.25, "quanta_with_the_chemical_potential_shifted_by_eV": {"-0.2": 3.0, "-0.1": 3.05, "+0.1": 3.15, "+0.2": 3.2}, "conductivity_over_the_bulk's_if_all_states_had_one_lifetime": 1.32}}, "density_of_states_at_the_chemical_potential_per_eV_and_atom_of_the_conductor": 0.307, "the_bulk's_density_of_states": 0.309, "work_function_eV": 4.77, "excess_energy_eV_per_atom": 1.021, "excess_energy_per_nominal_surface_J_m2": 1.21}}, "agreement_on_the_conductance_per_area": {"[011]": {"range_across_methods_as_percent_of_their_mean": 7, "it_is": "above the bulk's in every method"}, "[001]": {"range_across_methods_as_percent_of_their_mean": 6, "it_is": "above the bulk's in every method"}}, "inside_the_film": {"about": "In r²SCAN. The shares of the conductance along [011] weigh each state by its projections on the atoms' spheres, which favour d orbitals.", "layers": 1, "percent_of_the_conductance_by_layer_from_the_top": [["Cu", 100.0]]}, "structure_in_r²SCAN": {"repeat_A": [[2.5284, 0.0, 0.0], [0.0, 2.5284, 0.0]], "currents'_directions": {"[011]": [1.0, 0.0, 0.0], "[001]": [0.707, 0.707, 0.0]}, "atoms_A": [["Cu", 0.0, 0.0, 7.5]]}, "run_times": ["r²SCAN relaxation of a bulk crystal, in VASP (1 atoms): 18 s on 16 vCPUs (AMD EPYC).", "r²SCAN bands of a bulk crystal, in VASP (1 atoms): 175 s on 16 vCPUs (AMD EPYC).", "PBEsol relaxation of a bulk crystal, in VASP, 2 runs (1 atoms): 5 to 10 s each on 16 vCPUs (AMD EPYC).", "PBEsol bands of a bulk crystal, in VASP (1 atoms): 83 s on 16 vCPUs (AMD EPYC).", "RPBE relaxation of a bulk crystal, in VASP, 2 runs (1 atoms): 6 to 14 s each on 16 vCPUs (AMD EPYC).", "RPBE bands of a bulk crystal, in VASP (1 atoms): 78 s on 16 vCPUs (AMD EPYC).", "PBEsol relaxation of a film, in VASP, 2 runs (1 atoms): 7 to 9 s each on 16 vCPUs (AMD EPYC).", "r²SCAN relaxation of a film, in VASP (1 atoms): 14 s on 16 vCPUs (AMD EPYC).", "r²SCAN single point of a film, in VASP (1 atoms): 64 s on 16 vCPUs (AMD EPYC).", "r²SCAN bands of a film, in VASP (1 atoms): 259 s on 16 vCPUs (AMD EPYC).", "r²SCAN single point of a bulk crystal, in VASP (1 atoms): 654 s on 16 vCPUs (AMD EPYC).", "PBEsol bands of a film, in VASP (1 atoms): 86 s on 16 vCPUs (AMD EPYC).", "PBEsol single point of a bulk crystal, in VASP (1 atoms): 449 s on 16 vCPUs (AMD EPYC).", "RPBE bands of a film, in VASP (1 atoms): 92 s on 16 vCPUs (AMD EPYC).", "RPBE single point of a bulk crystal, in VASP (1 atoms): 419 s on 16 vCPUs (AMD EPYC)."]}